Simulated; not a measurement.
{"formula": "CsRbUSe3", "space_group": "C2/c", "property": "orbital make-up of the electronic states", "method": {"name": "r²SCAN+rVV10, with Löwdin's projections of the states", "program": "our DFT code", "known_error": "In our tests on 61 crystals, our DFT code and VASP agreed within 0.05 eV on a centre and 1 point on a share nine times in ten, but another choice of orbitals often changes a share by 10 to 60% of itself, and typically moves a centre by 0.1 eV, or by 0.3 for an early metal's d and 0.7 for a metal's p."}, "notes": ["Our DFT code projects the states on free atoms' orbitals, made orthogonal by Löwdin's method, and our own script averages over energy, so counts and shares are approximate.", "A shell's centre is the mean energy of the middle 80% of its filled states, over all its element's atoms, and its marks are the means around their 10% and 90% points. Its count includes its share of the bonds, so a formally empty shell has one too.", "Energies are from the valence-band top, and states are counted down to −12 eV, or −17 for Cs 5p, Rb 4p, U 6d and Se 4p. A shell may have gaps between its marks, so its centre is a mean and needn't be a level. Weight in a distant band can pull a mark far out, and the centre too.", "In reality the 5f states of U are much changed by spin–orbit coupling and by correlation, which are left out, so their figures are only a rough guide.", "The shares of the highest filled and the lowest empty state are means over any states that are degenerate with them. Those within 0.3 eV can differ, since a flatter band nearby can outweigh that state.", "The rest of the states lies in shells that aren't named, such as most elements' outer s, or in no orbital, as between the atoms. Most metals' empty p shells aren't projected on, so their neighbours' counts and shares take in part of that weight.", "The empty d shell of Cs isn't projected on, so the other atoms' shares take in part of that weight.", "The d shell of U is wide enough to take in part of the neighbours' states, so its weight in the filled states can be too high.", "These states are calculated without spin–orbit coupling, which would split Cs 5p, Rb 4p and Se 4p.", "The remaining notes are on the crystal's structure and ground state.", "A partly filled 5f shell has several states in r²SCAN, and a calculation can end in one that is up to 0.1 eV per atom above the lowest, with another gap and another ranking of the magnetic orders.", "The ground state's moments on uranium are the spins alone, without the orbital moments that spin–orbit coupling brings. The real moments on uranium, and their order, may be quite different, or they may vanish.", "r²SCAN puts the filled 5f levels of uranium too high and the empty ones too low, so the real gap may be much wider than r²SCAN's.", "With spin–orbit coupling a gap in r²SCAN+rVV10 is usually too narrow, so it needn't be nearer the real one than the gap without.", "r²SCAN+rVV10 can choose the wrong magnetic order, or give one to a crystal that really has none."], "caution": "The crystal's structure or ground state is in some doubt; see the notes after the results.", "values": {"filled_shells": {"Cs 5p": {"electrons_per_atom": 6.0, "centre_eV": -8.5, "lower_mark_eV": -8.6, "upper_mark_eV": -8.4}, "Rb 4p": {"electrons_per_atom": 6.0, "centre_eV": -10.9, "lower_mark_eV": -11.4, "upper_mark_eV": -10.7}, "U 6d": {"electrons_per_atom": 2.4, "centre_eV": null, "lower_mark_eV": null, "upper_mark_eV": -1.3}, "U 5f": {"electrons_per_atom": 2.8, "centre_eV": -0.5, "lower_mark_eV": -1.9, "upper_mark_eV": 0.0}, "Se 4p": {"electrons_per_atom": 4.7, "centre_eV": -1.81, "lower_mark_eV": -2.9, "upper_mark_eV": -0.9}}, "shares_within_0.3_eV_of_the_valence_band_top_percent": {"U 5f": 85, "Se 4p": 10, "U 6d": 3, "the rest": 2}, "shares_within_0.3_eV_of_the_conduction_band_bottom_percent": {"U 5f": 84, "Se 4p": 9, "U 6d": 4, "the rest": 3}, "shares_of_the_highest_filled_state_percent": {"U 5f": 85, "Se 4p": 9, "U 6d": 4, "the rest": 3}, "shares_of_the_lowest_empty_state_percent": {"U 5f": 83, "U 6d": 7, "Se 4p": 6, "the rest": 4}}, "structure": {"cell": {"a": 7.792, "b": 16.533, "c": 7.523, "beta": 106.79}, "sites": [["Cs", "4e", 0, 0.251, 0.25], ["Rb", "4e", 0, 0.5892, 0.25], ["U", "4e", 0, 0.9477, 0.25], ["Se", "4e", 0, 0.7867, 0.25], ["Se", "8f", 0.2175, 0.0543, 0.5074]], "relaxed_in": "r²SCAN+rVV10", "starting_structure": "a calculated one from the Alexandria database"}, "ground_state": {"method": "r²SCAN+rVV10", "program": "our DFT code", "energy_above_hull_meV_per_atom": 82, "magnetic_order": "antiferromagnetic"}, "notes_on_the_results": {"notes": ["Part of U 6d lies far down, among the s bands, which pull its lower mark down to −11.9 eV, and can pull its centre too, which comes out at −3.34 eV, so neither is given as a value.", "The highest energy at which Cs 5p holds most of the states is −8.34 eV, and the next band begins 5.00 eV above that. The highest energy at which Rb 4p holds most of the states is −10.64 eV, and the next band begins 1.90 eV above that.", "The remaining notes are on the crystal's structure and ground state.", "The ground state's band edges weren't searched for again with spin–orbit coupling, so its gap with that may be too wide."]}, "run_times": {"this_property": ["Our DFT code, r²SCAN+rVV10 single point with density of states, with its SCF unconverged (24 atoms, 36 k-points, 224-point k-mesh for the density of states, spin-polarised): 16 min on 16 vCPUs (Intel Xeon).", "Our DFT code, r²SCAN+rVV10 single point with density of states (24 atoms, 36 k-points, 224-point k-mesh for the density of states, spin-polarised): 23 min on 32 vCPUs (Intel Xeon).", "Together these used 16 vCPU-hours."]}}